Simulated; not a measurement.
{"formula": "La8Ge3SbTe4", "space_group": "R-3m", "property": "relaxed structure and formation energy", "method": {"name": "r²SCAN+rVV10", "program": "dft"}, "notes": ["A learned potential took the relaxation's first steps, and DFT finished it. No distortion of lower symmetry was looked for, except any that an order of spins or orbitals brings, so the crystal may be unstable against one.", "The values with spin–orbit coupling rest on a further run, with no atom moved. All the others leave it out.", "The hull is built from a list of measured and predicted phases of these elements, in the same method. Most of those were relaxed by a learned potential and then loosely by DFT, which in a few left the potential's cell as it was.", "The states at the Fermi level are averaged over about 0.1 eV.", "A label such as La1 counts that element's sites, in the structure's order.", "The formation energy is relative to double hcp La, diamond Ge, rhombohedral Sb and trigonal Te.", "Our list of phases has no other structure of this formula, so none was compared."], "values": {"formation_energy_eV_per_atom": -1.563, "energy_above_hull_meV_per_atom": 0, "cohesive_energy_eV_per_atom": 5.24, "band_gap_eV": 0.0, "states_at_fermi_level_per_eV_per_atom": 0.2, "unenhanced_sommerfeld_coefficient_mJ_per_K2_per_mol_of_atoms": 0.47, "density_g_per_cm3": 6.17, "volume_Å3_per_atom": 33.0, "magnetic_order": "none", "formation_energy_with_spin_orbit_eV_per_atom": -1.562, "band_gap_with_spin_orbit_eV": 0.0, "states_at_fermi_level_with_spin_orbit_per_eV_per_atom": 0.2, "dimensions_of_bonding": 3, "is_polar": false, "nearest_neighbours_Å": {"La–Ge": 3.09, "La–Sb": 3.18, "La–Te": 3.24}, "neighbours": {"La1": "3 Ge at 3.10 Å and 3 Te at 3.32 Å", "La2": "2 Ge at 3.09 Å, 1 Sb at 3.18 Å and 3 Te (1 at 3.24 and 2 at 3.33 Å)", "Ge": "6 La (4 at 3.09 and 2 at 3.10 Å) [octahedron, angles 86 to 94°]", "Sb": "6 La at 3.18 Å [octahedron, angles 86 to 94°]", "Te1": "6 La at 3.24 Å [TeLa₆ octahedron, angles 85 to 95°]", "Te2": "6 La (2 at 3.32 and 4 at 3.33 Å) [TeLa₆ octahedron, angles 86 to 94°]"}, "lowest_mixture_of_other_formulas": [{"formula": "La6Ge2SbTe3", "space_group": "C2/m", "share_of_atoms": 0.75, "formation_energy_eV_per_atom": -1.585, "structure_is_from": "Alexandria"}, {"formula": "La2GeTe", "space_group": "R-3m", "share_of_atoms": 0.25, "formation_energy_eV_per_atom": -1.494, "structure_is_from": "Alexandria"}], "energy_above_that_mixture_meV_per_atom": -1}, "structure": {"cell": {"a": 9.033, "c": 22.419}, "sites": [["La", "6c", 0, 0, 0.2416], ["La", "18h", 0.1619, 0.8381, 0.0904], ["Ge", "9d", 0.5, 0, 0.5], ["Sb", "3b", 0, 0, 0.5], ["Te", "3a", 0, 0, 0], ["Te", "9e", 0.5, 0, 0]], "relaxed_in": "r²SCAN+rVV10", "before_relaxation": {"source": "a calculated one from the Alexandria database", "space_group": "R-3m", "cell": {"a": 9.063, "c": 22.447}, "sites": [["La", "6c", 0, 0, 0.2418], ["La", "18h", 0.1621, 0.8379, 0.0902], ["Ge", "9d", 0.5, 0, 0.5], ["Sb", "3b", 0, 0, 0.5], ["Te", "3a", 0, 0, 0], ["Te", "9e", 0.5, 0, 0]]}}, "notes_on_the_results": {"notes": ["Through its 3 Te, each La shares edges with 3 La, and corners with 9 La (La–Te–La 85 to 180°). That count leaves out Ge and Sb.", "The relaxed crystal is itself among the listed phases, one from Alexandria.", "No lower state came from starting with parallel spins."], "on_the_method": {"known_error": "On compounds with a large volume per atom in our tests, it missed measured formation enthalpies by 0.06 eV per atom and volumes by 1.7% on average. Its competing phases and elements may have used any of our builds. Put on one zero, their energies agreed within 0.13 meV per atom in nine of ten, but about one magnetic run in fifty ended in another state."}}, "run_times": {"relaxation_and_ground_state": ["The learned potential PET-MAD, first guess at the structure, which DFT may not use (16 atoms): 10 s on 4 vCPUs (AMD EPYC).", "r²SCAN+rVV10 single point, 2 runs (16 atoms): 18 s (4×4×4 k-mesh, light settings) and 23 s (16 k-points, spin-polarised) on 4 vCPUs (AMD EPYC).", "r²SCAN+rVV10 single point, 3 runs (16 atoms): from 12 s (4×4×4 k-mesh, spin-polarised, light settings) to 26 s (432 k-points) on 16 vCPUs (AMD EPYC), summing to 52 s.", "r²SCAN+rVV10 relaxation (16 atoms, 4×4×4 k-mesh, 4 steps): 15 s on 16 vCPUs (AMD EPYC).", "r²SCAN+rVV10 single point with band energies (16 atoms, 108 k-points, bands at 60 k-points): 28 s on 16 vCPUs (AMD EPYC).", "r²SCAN+rVV10 single point with density of states (16 atoms, 50 k-points, 400-point k-mesh for the density of states): 18 s on 16 vCPUs (AMD EPYC).", "r²SCAN+rVV10+SOC single point with density of states (16 atoms, 50 k-points, 400-point k-mesh for the density of states): 56 s on 16 vCPUs (AMD EPYC).", "Together these used 48 vCPU-minutes."]}}